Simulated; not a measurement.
{"step": "O–H → H on another O, sought towards the channel's middle, in a cell of charge +1", "site": "one of the stack's own O atoms", "place": "2.3 Å into the amorphous InGaZnO₄ from interface 1, amorphous InGaZnO₄ under amorphous SiO₂", "stack": "amorphous SiO₂ on amorphous InGaZnO₄ (model 2)", "series": ["a proton's hop in amorphous InGaZnO₄, towards the channel's middle, in a stack of amorphous SiO₂ on amorphous InGaZnO₄ (model 2), by its depth at interface 1, amorphous InGaZnO₄ under amorphous SiO₂"], "model": "The clean cell has 245 atoms and is 11.0 × 11.0 Å in the plane. It repeats 14 Å of amorphous InGaZnO₄ and 13 Å of amorphous SiO₂, with no vacuum. The periodic stack has 14 Å of amorphous InGaZnO₄ and 13 Å of amorphous SiO₂, with two abrupt interfaces and no hydrogen. Both glasses were melted and quenched together, with walls to keep their cations from mixing, on the learned potential NEP89, and then annealed on the learned potential PET-MAD, while a restraint kept the layers from polarising along the normal. This one was chosen from 8 that r²SCAN relaxed, by their energies, gaps, built-in fields and odd coordinations. r²SCAN aged it by keeping whichever of 280 local disturbances lowered it, and relaxed its atoms and its period at a fixed area. It is one model of many possible local structures.", "method": "Plane-wave PAW DFT in our DFT code, with waves that fade out about a cutoff of 510 eV and end at 561, the one k-point (¼, ¼, ¼) and 0.01 eV of Gaussian smearing. A model of springs sketched routes for this step, with its possible partners and the sides from which they meet. PET-MAD and another learned potential followed those, and proposed 2 routes. The meta-GGA r²SCAN took a single point at each one's top, and relaxed the ends of each, with all atoms free in a fixed lattice. It ran a climbing-image nudged elastic band of five inner images on 1 of them. The screened hybrid HSE06 then relaxed that route's ends and band again. The values in the double range-separated hybrid HISS are single points on HSE06's structures. A charge's periodic images are removed by this study's own solution of Komsa and Pasquarello's model for layered dielectrics. A band edge is the bulk's in the same functional, lined up by the potential in its layer. Every functional's start, top and end were solved with a search for lower electronic states. This is one step at one site of one model, and another mechanism can be lower. The energies have no vibrations, tunnelling or temperature.", "known_errors": "Against 10 measured activation energies of H₂'s reaction with dangling bonds and of the H's loss, with zero-point terms, HSE06 was 0.35 eV off on average (16% of their size). That missed our marks, but beat predicting no change between like cases. The others' mean misses were: HISS 0.36 eV (17%), r²SCAN 0.39 eV (18%). At the Si and Ge of a channel, its barriers counted from H₂ in the gas were on average 0.33 eV too low (21%), and its energies to free an H atom 0.48 eV too high (18%). Some of the measured barriers count from H₂ dissolved in the oxide, which could move that first error by 0.1 eV (6%) either way. Those are all in Si, SiGe, SiC or SiO₂, and no other material's, passivant's or step's energy was checked. In 162 cases drawn at random, a wider search from another seed found a top over 0.1 eV lower in r²SCAN for 11, by up to 1.05 eV (65% of its barrier). In 124 cases, VASP's r²SCAN barrier on the same structures differed by 0.01 eV on average (0.9%).", "conventions": "The reaction energy is the end's less the start's. Each is this route's own local minimum, with the reactants or the products side by side, and their lowest form can lie well under it. Atoms keep their numbers in the clean stack, but for added ones and the site's own H, which follow those, and z runs across the layers. Each near atom is given in one periodic image, so a bond may cross the cell's edge. An IAO charge is an atom's charge in our DFT code's intrinsic atomic orbitals. This thin cell's gap is wider than the bulk's, so it can hold a carrier on atoms that it would leave in a thick layer.", "bonds_in_HSE06": {"broken": ["O106–H246"], "formed": ["O202–H246"]}, "barrier_eV": {"HSE06": 1.37, "HISS": 1.44, "r²SCAN": 1.34}, "reverse_barrier_eV": {"HSE06": 0.66, "HISS": 0.73, "r²SCAN": 0.62}, "reaction_energy_eV": {"HSE06": 0.71, "HISS": 0.72, "r²SCAN": 0.72}, "agreement_of_the_functionals": {"spread_of_the_barrier": "0.10 eV, or 7% of HSE06's barrier", "all_give_the_reaction_energy_one_sign": true}, "paths": {"HSE06": {"distance_along_it_angstrom": [0.0, 0.56, 1.15, 1.78, 2.51, 3.17, 3.87], "uncorrected_energy_eV": [0.0, 0.05, 0.48, 1.37, 0.9, 0.74, 0.71], "lengths_angstrom": {"O106–H246": [1.0, 0.99, 0.98, 1.3, 2.06, 2.54, 2.77], "O202–H246": [2.47, 2.37, 1.89, 1.17, 0.98, 0.97, 0.97]}}, "r²SCAN": {"distance_along_it_angstrom": [0.0, 0.63, 1.2, 1.79, 2.46, 3.11, 3.77], "uncorrected_energy_eV": [0.0, 0.08, 0.53, 1.34, 0.94, 0.75, 0.71], "lengths_angstrom": {"O106–H246": [1.0, 0.99, 0.98, 1.32, 2.02, 2.52, 2.74], "O202–H246": [2.47, 2.33, 1.83, 1.17, 0.98, 0.97, 0.98]}}}, "hydrogen's_vibrations_in_r²SCAN": {"moving_atoms_with_all_others_held": ["H246"], "harmonic_modes_per_cm": {"start": [996, 1226, 2867], "top": ["1021i", 1128, 1752], "end": [751, 1025, 3420]}, "zero_point_energy_to_add_eV": {"barrier": {"H": -0.137, "D": -0.097}, "reverse_barrier": {"H": -0.144, "D": -0.102}, "reaction_energy": {"H": 0.007, "D": 0.005}}}, "rates": {"about": "Estimates as (kT/h) exp(−barrier/kT), with any zero-point term above, and with no entropy or tunnelling. They are for atoms that already lie as at that end, so the supply of a reactant isn't in them. A barrier under 0.15 eV has none, nor has a path with no top between its ends, or an end that is held or that lies over a dip. The isotope ratio is from the harmonic partition functions of the modes above. An error of 0.1 eV is a factor of 18 at 125 °C, and of 6 at 400 °C.", "forward at 125 °C": {"log10_per_second": {"HSE06": -2.7, "HISS": -3.6, "r²SCAN": -2.3}, "spread_in_decades": 1.3, "rate_over_that_with_D_for_every_moving_H": 3.3}, "forward at 400 °C": {"log10_per_second": {"HSE06": 3.9, "HISS": 3.4, "r²SCAN": 4.1}, "spread_in_decades": 0.7, "rate_over_that_with_D_for_every_moving_H": 2.1}, "reverse at 125 °C": {"log10_per_second": {"HSE06": 6.4, "HISS": 5.5, "r²SCAN": 6.9}, "spread_in_decades": 1.4, "rate_over_that_with_D_for_every_moving_H": 3.7}, "reverse at 400 °C": {"log10_per_second": {"HSE06": 9.3, "HISS": 8.8, "r²SCAN": 9.6}, "spread_in_decades": 0.8, "rate_over_that_with_D_for_every_moving_H": 2.4}}, "electrons_in_HSE06": {"gap of amorphous InGaZnO₄, eV": 2.62, "start": {"iao_charges": {"H246": 0.37, "O106": -0.83, "O202": -0.77}}, "top": {"iao_charges": {"H246": 0.37, "O106": -0.92, "O202": -0.76}}, "end": {"iao_charges": {"H246": 0.37, "O106": -0.97, "O202": -0.66}}}, "ends_in_HSE06": {"start": [{"atom": "H246", "bonds_angstrom": {"O106": 1.001}}, {"atom": "O106", "bonds_angstrom": {"H246": 1.001, "Ga19": 1.97, "Zn44": 2.035, "In33": 2.251}, "bond_angles_degrees": [94.7, 95.8, 98.2, 118.3, 121.6, 126.9]}, {"atom": "O202", "bonds_angstrom": {"Ga19": 1.825, "Ga15": 1.901, "Ga17": 1.936}, "bond_angles_degrees": [107.1, 124.2, 128.8]}], "end": [{"atom": "H246", "bonds_angstrom": {"O202": 0.971}}, {"atom": "O106", "bonds_angstrom": {"Ga19": 1.819, "Zn44": 1.937, "In33": 2.092}, "bond_angles_degrees": [98.9, 118.8, 127.1]}, {"atom": "O202", "bonds_angstrom": {"H246": 0.971, "Ga19": 1.972, "Ga15": 2.02, "Ga17": 2.15}, "bond_angles_degrees": [86.6, 97.1, 100.5, 102.8, 124.6, 132.8]}]}, "near_atoms_in_HSE06_angstrom": {"start": {"H246": [0.2, -0.37, 0.91], "O202": [-0.51, 0.53, -1.27], "O106": [1.16, -0.51, 0.65], "Ga19": [0.91, -0.61, -1.3], "O113": [-1.28, 0.16, 1.2], "Ga17": [-1.04, 1.77, 0.12], "Ga6": [-2.0, -1.51, 0.71], "O78": [0.55, 2.57, 0.9], "O126": [-0.96, -2.67, -0.15], "In33": [1.98, 1.23, 1.82], "Ga15": [-1.79, 0.69, -2.67], "O107": [0.65, -2.23, -2.09], "Zn44": [2.24, -1.91, 1.66], "O127": [2.49, -0.06, -1.98], "O191": [-2.19, 2.43, -1.45], "O241": [0.55, 0.91, 3.41], "In28": [-1.33, -0.2, 3.31], "O122": [3.12, 1.82, 0.16], "O89": [-1.91, -1.15, -3.09], "Zn48": [-1.43, -2.81, -2.14], "O234": [2.61, -3.08, 0.08], "O131": [-3.67, -1.52, -0.1], "O186": [3.28, -0.51, 2.49], "O230": [-0.78, 1.41, -4.0]}, "top, those over 0.1 Å from the start": {"H246": [0.0, 0.0, 0.0], "O202": [-0.44, 0.38, -1.02], "O106": [1.06, -0.48, 0.59], "Ga19": [1.07, -0.77, -1.33], "O113": [-1.76, 0.34, 1.23], "Ga17": [-1.17, 1.86, 0.25], "O78": [0.44, 2.58, 0.97], "In33": [1.89, 1.18, 1.75], "Zn44": [2.07, -1.86, 1.63], "O191": [-2.13, 2.34, -1.39], "O230": [-0.73, 1.4, -3.88]}, "end, those over 0.1 Å from the start": {"H246": [-1.01, -0.49, -0.9], "O202": [-0.56, 0.31, -1.21], "O106": [1.26, -0.54, 0.69], "Ga19": [1.12, -0.73, -1.11], "O113": [-1.75, 0.28, 1.22], "Ga17": [-1.17, 1.78, 0.23], "Ga6": [-2.09, -1.53, 0.8], "O78": [0.43, 2.53, 0.91], "O126": [-0.98, -2.5, -0.21], "In33": [1.91, 1.15, 1.74], "O191": [-2.14, 2.34, -1.41]}}, "run_times": ["r²SCAN relaxation in our DFT code (245 atoms): 64 s on 16 vCPUs (AMD EPYC).", "r²SCAN single point with a search for lower states in our DFT code, 4 runs (245 to 246 atoms): 119 to 260 s each on 16 vCPUs (AMD EPYC, Intel Xeon).", "sketches of the reaction's routes from a model of springs: 3 s on 2 vCPUs (AMD EPYC).", "searches for saddles and their ends with a learned potential, and not DFT (246 atoms): 13 s on one shared H100.", "r²SCAN single point in our DFT code, 2 runs (246 atoms): 36 to 48 s each on 16 vCPUs (AMD EPYC).", "r²SCAN relaxation of a reaction's end in our DFT code, 4 runs (246 atoms): 70 to 86 s each on 16 vCPUs (AMD EPYC).", "search of the reaction's routes with the learned potential PET-MAD (246 atoms): 304 s on 16 vCPUs (Intel Xeon).", "r²SCAN elastic band in our DFT code (246 atoms): 654 s on 16 vCPUs (AMD EPYC).", "HSE06 relaxation in our DFT code (245 atoms): 499 s on 16 vCPUs (AMD EPYC).", "HSE06 single point with a search for lower states in our DFT code, 2 runs (245 to 246 atoms): 34 to 36 s each on one H200.", "HSE06 relaxation of a reaction's end in our DFT code (246 atoms): 16 s on one H100.", "HSE06 relaxation of a reaction's end in our DFT code (246 atoms): 17 s on one H200.", "HSE06 elastic band in our DFT code (246 atoms): 83 s on one H200.", "HSE06 single point with a search for lower states in our DFT code, 2 runs (246 atoms): 38 s each on one H100.", "HISS single point with a search for lower states in our DFT code, 4 runs (245 to 246 atoms): 50 to 63 s each on one H200.", "r²SCAN displacements of hydrogen in our DFT code, 3 runs (246 atoms): 137 to 157 s each on 16 vCPUs (AMD EPYC)."]}